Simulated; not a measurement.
{"formula": "Ba6Ag5Sn", "space_group": "Immm", "property": "electric field gradients and quadrupole couplings", "method": {"name": "r²SCAN", "program": "dft", "known_error": "In our tests on 74 crystals, 83 quadrupole couplings of various elements lay typically 10% from the measured ones, and within 25% four times in five, though small ones can be far off."}, "notes": ["The gradients are for atoms at rest. Vzz is the tensor's principal value of largest size. A coupling is the size of eQVzz/h, for the isotope's tabulated quadrupole moment Q (Stone, IAEA, INDC(NDS)-0833, 2021). A site's number counts its element's sites in the structure's order.", "Spin–orbit coupling is left out, which can move the gradients at and beside Sn. In our tests it moved some heavy elements' by next to nothing, and Bi's in Bi₂Se₃ by over half."], "caution": "Some of these results are doubtful; see the notes after them.", "structure": {"cell": {"a": 5.782, "b": 8.304, "c": 17.448}, "sites": [["Ba", "4g", 0, 0.2469, 0], ["Ba", "8l", 0, 0.2497, 0.3334], ["Ag", "2b", 0, 0.5, 0.5], ["Ag", "4i", 0, 0, 0.1669], ["Ag", "4j", 0.5, 0, 0.3347], ["Sn", "2c", 0.5, 0.5, 0]], "relaxed_in": "r²SCAN", "starting_structure": "a calculated one from the Alexandria database"}, "values": {"sites": {"Ba1": {"Vzz_1e21_V_per_m2": 4.31, "asymmetry": 0.89, "Vzz_axis": "along c", "isotope": "137Ba", "quadrupole_coupling_size_MHz": 24.6, "highest_NQR_line_MHz": 13.8}, "Ba2": {"Vzz_1e21_V_per_m2": -4.81, "asymmetry": 0.22, "Vzz_axis": "along its bonds to Ag and Sn", "isotope": "137Ba", "quadrupole_coupling_size_MHz": 27.4, "highest_NQR_line_MHz": 13.8}, "Ag1": {"Vzz_1e21_V_per_m2": -3.45, "asymmetry": 0.73}, "Ag2": {"Vzz_1e21_V_per_m2": 1.04, "asymmetry": 0.85}, "Ag3": {"Vzz_1e21_V_per_m2": null}, "Sn": {"Vzz_1e21_V_per_m2": 5.45, "asymmetry": 0.93}}}, "ground_state": {"method": "r²SCAN", "program": "dft", "energy_above_hull_meV_per_atom": 67, "magnetic_order": "none"}, "notes_on_the_results": {"notes": ["In 10²¹ V/m², Vzz comes out as −0.32 (asymmetry 0.83) at Ag3. That isn't given as a value, since it changes much with the k-points.", "At Ag1, Ag2 and Sn, a coarser mesh of k-points may change the gradient by up to a quarter, or by 0.04 × 10²¹ V/m² where it is small.", "Where the asymmetry is near 1, Vzz's sign and axis say little."]}, "run_times": {"this_property": ["r²SCAN single point with electric field gradients (12 atoms, 480 k-points): 23 s on 16 vCPUs (AMD EPYC).", "r²SCAN single point with electric field gradients (12 atoms, 192 k-points): 43 s on 4 vCPUs (AMD EPYC).", "Together these used 9.0 vCPU-minutes."]}}